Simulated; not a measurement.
{"formula": "KCuSbCl6", "space_group": "P1", "property": "relaxed structure and formation energy", "method": {"name": "r²SCAN+rVV10", "program": "dft"}, "notes": ["The values with spin–orbit coupling rest on a further run, with no atom moved and the spins started along c. All the others leave it out.", "The hull is built from a list of measured and predicted phases of these elements, in the same method. Most of those were relaxed by a learned potential and then loosely by DFT, which in a few left the potential's cell as it was.", "In our tests the cohesive energies of 22 transition metals missed by 0.4 eV per atom on average, and a compound carries its elements' errors in proportion.", "A label such as Cl1 counts that element's sites, in the structure's order.", "The formation energy is relative to bcc K, fcc Cu, rhombohedral Sb and Cl₂ molecules.", "Our list of phases has no other structure of this formula, so none was compared.", "r²SCAN binds monovalent Cu in halides too weakly against divalent Cu and the metal, by 0.3 to 0.5 eV for each Cu atom in our tests against measurement. So it makes the real CuCl, CuBr and CuI unstable, and halides with less Cu too stable.", "Its gap is called direct or indirect in the zone of the magnetic cell, which is twice as large as the crystal's primitive cell and folds its bands.", "Without a U, the gap in r²SCAN+rVV10 of a compound with moments on an open d shell can be several times too narrow.", "r²SCAN+rVV10 can choose the wrong magnetic order, or give one to a crystal that really has none."], "caution": "Some of these results are doubtful; see the notes after them.", "structure": {"cell": {"a": 6.424, "b": 6.046, "c": 6.985, "alpha": 91.27, "beta": 117.99, "gamma": 91.71}, "sites": [["K", "1a", 0, 0, 0], ["Cu", "1a", 0.3142, 0.4168, 0.6621], ["Sb", "1a", 0.6424, 0.436, 0.3211], ["Cl", "1a", 0.2805, 0.6082, 0.9312], ["Cl", "1a", 0.3896, 0.1607, 0.4555], ["Cl", "1a", 0.6293, 0.6291, 0.7076], ["Cl", "1a", 0.5685, 0.1336, 0.0519], ["Cl", "1a", 0.9734, 0.1975, 0.5872], ["Cl", "1a", 0.9901, 0.621, 0.3002]], "relaxed_in": "r²SCAN+rVV10", "before_relaxation": {"source": "a calculated one from the Alexandria database", "space_group": "P1", "cell": {"a": 6.606, "b": 6.817, "c": 6.868, "alpha": 92.84, "beta": 115.55, "gamma": 94.16}, "sites": [["K", "1a", 0, 0, 0], ["Cu", "1a", 0.3006, 0.4945, 0.6703], ["Sb", "1a", 0.6429, 0.4864, 0.3296], ["Cl", "1a", 0.3328, 0.6618, 0.9847], ["Cl", "1a", 0.3404, 0.2586, 0.4401], ["Cl", "1a", 0.5774, 0.7107, 0.6608], ["Cl", "1a", 0.6032, 0.2198, 0.0485], ["Cl", "1a", 0.9689, 0.3108, 0.6325], ["Cl", "1a", 0.971, 0.7098, 0.3408]]}}, "values": {"formation_energy_eV_per_atom": -1.233, "energy_above_hull_meV_per_atom": 51, "cohesive_energy_eV_per_atom": 2.98, "band_gap_eV": 1.1, "gap_is_direct": false, "least_direct_gap_eV": 1.14, "density_g_per_cm3": 3.03, "volume_Å3_per_atom": 26.58, "magnetic_order": "antiferromagnetic", "kind_of_order_is_decided_in_this_method": true, "net_moment_μB_per_formula_unit": 0.0, "formation_energy_with_spin_orbit_eV_per_atom": -1.229, "band_gap_with_spin_orbit_eV": 1.09, "dimensions_of_bonding": 3, "is_polar": true, "nearest_neighbours_Å": {"Cu–Cl": 2.25, "Sb–Cl": 2.46, "K–Cl": 3.08}, "neighbours": {"K": "7 Cl (6 at 3.08 to 3.18 and 1 at 3.56 Å) [2 more Cl at 4.14 to 4.18 Å]", "Cu": "6 Cl (4 at 2.25 to 2.35 and 2 at 2.76 to 3.03 Å) [CuCl₆ octahedron, uneven bonds, angles 77 to 101°]", "Sb": "6 Cl at 2.46 to 2.96 Å", "Cl1, Cl2 and Cl3": "1 Cu at 2.25 to 2.31 Å, 1 Sb at 2.76 to 2.96 Å and 1 K at 3.09 to 3.18 Å", "Cl4": "1 Sb at 2.46 Å, 1 Cu at 3.03 Å and 2 K at 3.09 and 3.56 Å", "Cl5": "1 Cu at 2.35 Å, 1 Sb at 2.58 Å (Cu–Cl–Sb 102°) and 1 K at 3.08 Å", "Cl6": "1 Sb at 2.53 Å, 1 Cu at 2.76 Å (Sb–Cl–Cu 93°) and 1 K at 3.16 Å"}, "shortest_distances_of_other_pairs_Å": {"Cu–Sb": 3.83}, "lowest_mixture_of_other_formulas": [{"formula": "K2SbCl5", "space_group": "P2_1/c", "share_of_atoms": 0.444, "formation_energy_eV_per_atom": -1.736, "structure_is_from": "the Materials Project"}, {"formula": "CuCl2", "space_group": "C2/m", "share_of_atoms": 0.333, "formation_energy_eV_per_atom": -0.804, "structure_is_from": "the Materials Project"}, {"formula": "SbCl3", "space_group": "Pnma", "share_of_atoms": 0.222, "formation_energy_eV_per_atom": -1.099, "structure_is_from": "the Materials Project"}], "energy_above_that_mixture_meV_per_atom": 51}, "notes_on_the_results": {"notes": ["DFT reaches this structure both by itself and after a learned potential has taken the relaxation's first steps. No distortion of lower symmetry was looked for, except any that an order of spins or orbitals brings, so the crystal may be unstable against one.", "The crystal's relaxation moved far from the starting structure.", "Through its 6 Cl, Cu shares edges with 3 Sb. Through its 6 Cl, Sb shares edges with 3 Cu. That count leaves out K."], "on_the_method": {"known_error": "On compounds with a large volume per atom in our tests, it missed measured formation enthalpies by 0.06 eV per atom and volumes by 1.7% on average. Its competing phases and elements may have used any of our builds. Put on one zero, their energies agreed within 0.13 meV per atom in nine of ten, but about one magnetic run in fifty ended in another state."}}, "run_times": {"relaxation_and_ground_state": ["The learned potential PET-MAD, first guess at the structure, which DFT may not use (9 atoms): 10 s on 4 vCPUs (Intel Xeon).", "r²SCAN+rVV10 single point, 18 runs (spin-polarised): from 7 s (9 atoms, 48 k-points) to 67 s (18 atoms, 90 k-points) on 16 vCPUs, summing to 5.9 min.", "r²SCAN+rVV10 single point, 7 runs (9 atoms, 36 k-points, light settings): from 15 s to 45 s (both of those: spin-polarised) on 4 vCPUs (Intel Xeon), summing to 2.5 min.", "r²SCAN+rVV10 relaxation, 4 runs (9 atoms, spin-polarised): from 16 s (48 k-points, 2 steps) to 77 s (90 k-points, 9 steps) on 16 vCPUs (Intel Xeon), summing to 2.4 min.", "r²SCAN+rVV10 single point with band energies, 4 runs (18 atoms, spin-polarised): from 21 s (18 k-points, bands at 14 k-points) to 78 s (90 k-points, bands at 111 k-points) on 16 vCPUs (Intel Xeon), summing to 3.1 min.", "r²SCAN+rVV10+SOC single point with band energies (18 atoms, 18 k-points, bands at 14 k-points): 40 s on 16 vCPUs (Intel Xeon).", "Together these used 3.4 vCPU-hours."]}}